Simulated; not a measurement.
{"formula": "Ag2ZrTeO6", "space_group": "Fm-3m", "property": "refractive index and optical absorption", "method": {"name": "r²SCAN by independent particles, moved to HSE06's gap, without excitons, local fields, phonons or spin–orbit coupling", "program": "dft", "known_error": "In our tests on 54 crystals with direct gaps over 1.2 eV, it missed the refractive index measured below the gap by 3% on average, while Abbe numbers were about a quarter too high, and absorption near the edge was often only half the measured."}, "notes": ["If p, d or f levels of Te form a band edge, spin–orbit coupling mixes them, which can brighten a weak or forbidden transition, though not one that parity forbids.", "The onsets share the error of HSE06's gap. In our tests on nine compounds of Cu with an early transition metal, HSE06 was usually too wide, by 0.3 eV on average, and in two such oxides of Ag it was within 0.25.", "The remaining notes are on the crystal's structure and ground state.", "r²SCAN puts Cu's and Ag's filled d levels too high, so such a compound's gap is typically 0.8 to 1.5 eV too narrow, and can close."], "values": {"refractive_index_at_long_wavelengths": 2.06, "electronic_permittivity": 4.23, "refractive_index_at_589_nm": 2.1, "abbe_number": 34, "onset_of_direct_absorption_at_1_per_μm_eV": 4.6, "onset_above_band_gap_eV": 1.21, "onset_of_direct_absorption_at_10_per_μm_eV": 5.12, "direct_absorption_at_589_nm_per_μm": 0, "efficiency_of_an_ideal_solar_cell_0.5_μm_thick_by_direct_absorption_percent": 0.0}, "structure": {"cell": {"a": 7.961}, "sites": [["Ag", "8c", 0.25, 0.25, 0.25], ["Zr", "4a", 0, 0, 0], ["Te", "4b", 0.5, 0.5, 0.5], ["O", "24e", 0.2603, 0, 0]], "relaxed_in": "r²SCAN", "starting_structure": "a calculated one from the Alexandria database"}, "ground_state": {"method": "r²SCAN", "program": "dft", "energy_above_hull_meV_per_atom": 36, "magnetic_order": "none"}, "notes_on_the_results": {"notes": ["Every transition is moved up by 1.08 eV, which makes the least direct gap 3.72 eV, as in HSE06. The band gap in HSE06 is 3.39 eV, and without phonons nothing is absorbed between the two.", "The transition across r²SCAN's least direct gap, at Γ, is forbidden or nearly so: its Kane energy 2|p|²/m is under 0.01 eV. The first transition at that point whose mean Kane energy is 1 eV or more lies 1.38 eV higher.", "Direct absorption that is under 1 per μm, but can still matter in a thick piece, begins at the least direct gap of 3.72 eV.", "Up to 11 eV, the mean ε₂, smoothed by 0.1 eV, has peaks of 5.6 at 6.9 eV, 4.8 at 7.8 eV and 6.2 at 10.2 eV."]}, "run_times": {"this_property": ["HSE06 single point (10 atoms, 4×4×4 k-mesh): 7 s on 16 vCPUs (AMD EPYC).", "r²SCAN single point with independent-particle optics (10 atoms, 5×5×5 k-mesh, 85 bands, k·p interpolation between the k-points): 26 s on 4 vCPUs (AMD EPYC).", "r²SCAN single point with independent-particle optics (10 atoms, 5×5×5 k-mesh, 1 k-point for the optics, 21 empty bands): 7 s on 4 vCPUs (AMD EPYC).", "Together these used 4.1 vCPU-minutes."]}}